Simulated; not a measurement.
{"formula": "P4S3", "space_group": "Pnma", "property": "relaxed structure and ground state", "method": {"name": "r²SCAN", "program": "VASP 6.6.1", "in_general": "The crystal is relaxed with density functional theory in VASP, a plane-wave PAW code, using r²SCAN, a meta-GGA functional, with spin. DFT starts from a learned potential's guess (PET-MAD or PET-OMat) where that lies near the starting structure, and from the starting structure too where the guess goes far. A few collinear magnetic orders are tried wherever a moment survives, and the relaxation keeps the starting symmetry unless such an order lowers it. All this is at 0 K, for perfectly ordered crystals, without zero-point energy, spin–orbit coupling, a Hubbard U or long-range dispersion forces. VASP gives the energies, forces and stresses, and our own optimiser moves the atoms and the cell, with the stress corrected for the finite cutoff."}, "values": {"volume_Å3_per_atom": 27.0, "density_g_per_cm3": 1.93, "formation_energy_eV_per_atom": -0.17, "cohesive_energy_eV_per_atom": 3.37, "band_gap_eV": 2.9, "least_direct_gap_eV": 2.91, "magnetic_order": "none"}, "structure": {"cell": {"a": 10.728, "b": 9.833, "c": 14.334}, "sites": [["P", "4c", 0.0229, 0.25, 0.0099], ["P", "4c", 0.0762, 0.25, 0.2359], ["P", "4c", 0.2057, 0.25, 0.6809], ["P", "4c", 0.4689, 0.25, 0.9655], ["P", "8d", 0.0444, 0.1362, 0.7427], ["P", "8d", 0.2278, 0.1358, 0.1616], ["S", "4c", 0.1656, 0.25, 0.5377], ["S", "4c", 0.4296, 0.25, 0.3604], ["S", "8d", 0.0647, 0.5862, 0.3734], ["S", "8d", 0.1471, 0.0868, 0.0331]], "relaxed_in": "r²SCAN", "starting_structure": "a calculated one from the Materials Project", "before_relaxation": {"space_group": "Pnma", "cell": {"a": 10.702, "b": 9.864, "c": 14.258}, "sites": [["P", "4c", 0.0228, 0.25, 0.0097], ["P", "4c", 0.0797, 0.25, 0.2358], ["P", "4c", 0.208, 0.25, 0.6789], ["P", "4c", 0.4683, 0.25, 0.965], ["P", "8d", 0.048, 0.137, 0.7428], ["P", "8d", 0.2301, 0.1366, 0.16], ["S", "4c", 0.1651, 0.25, 0.5357], ["S", "4c", 0.4315, 0.25, 0.3595], ["S", "8d", 0.0634, 0.5868, 0.3724], ["S", "8d", 0.1475, 0.0875, 0.0318]]}}, "notes_on_the_results": {"notes": ["Relaxed P₄S₃: space group Pnma, 56 atoms in the primitive cell, 27.00 Å³ per atom, 1.93 g/cm³", "Neighbours: P1 and P4 have 3 S at 2.11 Å. P2, P3, P5 and P6 have 1 S at 2.09 to 2.10 Å and 2 P at 2.24 to 2.25 Å. S1, S2, S3 and S4 have 2 P at 2.09 to 2.11 Å (103° apart).", "The strongest bonds, judged by their lengths, form separate P₄S₃ groups, and the shortest contact between those is S–S at 3.71 Å.", "DFT ends in this structure both from the starting structure and from a learned potential's guess.", "Formation energy: −0.170 eV per atom, from black P (space group Cmce; measured enthalpies usually start from red P or else from white P, which lies higher) and orthorhombic S₈ (space group Fddd).", "Cohesive energy: 3.37 eV per atom, from free atoms. The elements' own are P 3.40, S 2.93.", "Magnetism: no moments survive from a start with parallel spins.", "Band gap (r²SCAN): 2.90 eV, indirect, from Γ to a point near k = (0, 0.22, 0). At their nearest, the two edges' k-points lie 0.14 Å⁻¹ apart. The least direct gap is 2.91 eV, at Γ. Here k is in the reciprocal axes of the conventional cell."]}, "run_times": {"this_calculation": ["The learned potential PET-MAD, first guess at the structure, which DFT may not use (56 atoms): 13 s on 4 vCPUs (Intel Xeon).", "VASP, r²SCAN single point, 2 runs (56 atoms, 4 k-points, spin-polarised, light settings): 5.7 to 8.4 min each on 16 vCPUs (AMD EPYC).", "The learned potential PET-OMat, finite-difference Hessian to precondition DFT's relaxation, 3 runs (56 atoms): 11 to 14 s each on 4 vCPUs (Intel Xeon), summing to 37 s.", "VASP, r²SCAN relaxation, 2 runs (56 atoms, 4 k-points): 13 min (3 steps) and 47 min (9 steps) on 16 vCPUs (AMD EPYC).", "VASP, r²SCAN relaxation (56 atoms, 3×3×3 k-mesh, 3 steps): 14 min on 32 vCPUs (AMD EPYC).", "VASP, r²SCAN single point with band energies (56 atoms, 8 k-points, bands at 45 k-points): 52 min on 16 vCPUs (AMD EPYC).", "Together these used 41 vCPU-hours."]}}